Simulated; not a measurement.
{"formula": "La5Ge2As", "space_group": "I4/mcm", "property": "magnetic ground state among collinear orders", "method": {"name": "r²SCAN", "program": "dft", "known_error": "On metals with no moment on V to Ni or in an f shell in our tests, it told rightly whether a magnet has a net moment or is an antiferromagnet in 4 of 7, gave moments to 7 of 18 that have no magnetic order, and made weak magnets' moments several times too large. Its competing phases and elements may have used any of our builds. Put on one zero, their energies agreed within 0.13 meV per atom in nine of ten, but about one magnetic run in fifty ended in another state."}, "notes": ["The moments are spins alone, and a site's is that within a sphere whose radius is about 0.4 of its atom's shortest bond.", "A label such as La2 counts that element's sites, in the structure's order.", "r²SCAN can give a metal moments that are too large, or that the real one lacks, and can choose the wrong order."], "caution": "Some of these results are doubtful; see the notes after them.", "values": {"magnetic_order": "antiferromagnetic", "kind_of_order_is_decided_in_this_method": false, "net_moment_μB_per_formula_unit": 0.0, "site_moments_μB": {"La2": [0.14, -0.14]}, "list_of_orders": [{"order": "parallel spins (0.3 μB on La)", "energy_meV_per_magnetic_atom": 0}, {"order": "the ground state's order (spins opposed in all of the La2–La2 pairs at 3.49 Å)", "energy_meV_per_magnetic_atom": 1.5}, {"order": "spins opposed in none of the La1–La1 pairs at 5.78 Å and all at 6.98 Å", "energy_meV_per_magnetic_atom": 17.2}]}, "structure": {"cell": {"a": 8.13, "c": 13.911}, "sites": [["La", "4c", 0, 0, 0], ["La", "16l", 0.1693, 0.6693, 0.1479], ["Ge", "8h", 0.3714, 0.8714, 0], ["As", "4a", 0, 0, 0.25]], "relaxed_in": "r²SCAN", "starting_structure": "a calculated one from the Alexandria database"}, "ground_state": {"method": "r²SCAN", "program": "dft", "energy_above_hull_meV_per_atom": 91}, "notes_on_the_results": {"notes": ["By their coarse meshes of k-points, the list's energies can be several meV off.", "The magnetic order is undecided, since the lowest states are too close to rank with confidence. One of them has a net moment of 3.2 μB per formula unit, and the values are for another. Spins are opposed in all of the La2–La2 pairs at 3.39 Å and in none at 3.89 Å. The spins form (100) layers 1.3 to 2.8 Å apart, two up and two down.", "This is the lowest state found from 16 collinear starts. The list's distances and energies, per magnetic atom, are from rougher runs with fewer k-points, on the structure relaxed from parallel spins. With the two compared states relaxed and with the full k-points, this state lies 2.1 meV per magnetic atom below parallel spins. The list leaves out further states, from +19.2 up. The atoms that count as magnetic here are 4/5 of the La."]}}